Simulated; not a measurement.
{"formula": "Na3Ba2NpSe6", "space_group": "C2/m", "property": "altermagnetism and spin splitting", "method": {"name": "r²SCAN+rVV10", "program": "dft", "known_error": "Its classing of a given order agreed with a second analysis for all 137 antiferromagnets in our tests, so it is as sure as the calculated order and structure."}, "notes": ["These values belong to the calculated collinear order, which may well not be the real one, and another order would have others.", "The values leave out spin–orbit coupling.", "The remaining notes are on the crystal's structure and ground state.", "A partly filled 5f shell has several states in r²SCAN, and a calculation can end in one that is up to 0.1 eV per atom above the lowest, with another gap and another ranking of the magnetic orders.", "The moments on neptunium are the spins alone, without the orbital moment, which opposes the spin and is usually as large or larger. The real moments on neptunium, and their order, may be quite different, or they may vanish.", "r²SCAN puts the filled 5f levels of neptunium too high and the empty ones too low, so the real gap may be much wider than r²SCAN's.", "r²SCAN+rVV10 can choose the wrong magnetic order, or give one to a crystal that really has none."], "values": {"is_altermagnet": false, "largest_spin_moment_within_a_sphere_μB": 2.66}, "structure": {"cell": {"a": 7.811, "b": 13.457, "c": 7.185, "beta": 111.31}, "sites": [["Na", "2a", 0, 0, 0], ["Na", "4g", 0, 0.3362, 0], ["Ba", "4h", 0, 0.1685, 0.5], ["Np", "2d", 0, 0.5, 0.5], ["Se", "4i", 0.2883, 0, 0.732], ["Se", "8j", 0.2303, 0.3543, 0.7495]], "relaxed_in": "r²SCAN+rVV10", "starting_structure": "a calculated one from the Alexandria database"}, "ground_state": {"method": "r²SCAN+rVV10", "program": "dft", "energy_above_hull_meV_per_atom": 70, "magnetic_order": "antiferromagnetic"}, "notes_on_the_results": {"notes": ["In the calculated order, spins are opposed in all of the Np–Np pairs at 7.18 Å and in all at 7.78 Å. The real crystal's pattern can be another.", "It isn't an altermagnet, since a translation takes one spin's atoms to the other's, which makes the two spins' bands the same at every k-point. None of the orders that were searched is one."]}}